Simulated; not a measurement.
{"material": "amorphous In₇₉Zn₁₄Ga₇ oxide", "family": "amorphous oxide semiconductors", "design": {"base": "In", "second": "Zn", "second_percent": 14, "third": "Ga", "third_percent": 7, "fourth": null, "fourth_percent": 0}, "nominal_atomic_percent": {"Ga": 2.88, "In": 32.51, "O": 58.85, "Zn": 5.76}, "method": "One cell of this glass, which learned potentials quenched from the melt and DFT then relaxed. One cell's values scatter about the glass's. Springs kept the hot anions from pairing. So fast a quench leaves more disorder than a real glass has, and the composition may really crystallise or unmix. VASP then calculated the cells in r²SCAN+rVV10 at one k-point, without spin. A cell counts as relaxed if no force is over 0.15 eV/Å. A learned potential proposes how the ions follow a strain or a field, and directions in which it slides are pinned. That can leave one cell's modulus a fifth too high. The moduli are Voigt's averages, an upper bound. Neighbours are counted within 1.32 times the cation's usual distance to its three nearest anions, and their means are over the cations. The mean bond length averages each kind of bond's median. The formation energy is from the elements' crystals and molecules, whose runs had their own cutoff and k-meshes, with no correction. The electrons' responses are plain r²SCAN's. ε∞ is from our DFT code, by perturbation theory on a 3×3×3 mesh, with the cells as VASP had relaxed them. The ions' part of κ is VASP's, with Born charges from a finite field at one k-point. The spectrum is VASP's, of independent electrons on a 3×3×3 mesh, with the empty bands raised by HSE06's shift. Tauc's line is fitted where α is 30,000 to 200,000 per cm, and no gap is given where it ends well below the cells' lowest transitions. The index is at 633 nm, from our DFT code's ε∞, with that spectrum's dispersion.", "check_against_measurements": {"summary": "Against measurements on dense films and bulk glasses of oxides and oxynitrides, this method's mean error, and its root-mean-square error in a change, were: density 1% low and 5% (45 cases); Young's modulus 18% low and 21% (29 cases); index 1% high and 3% (34 cases); dielectric constant κ 3% low and 37% (76 cases); Tauc gap 13% low and 23% (31 cases, and 1 with no value). Over amorphous materials of all sorts, they were 1% high and 2% for 50 bond lengths, and 1% high and 13% for 53 coordination numbers. No formation energy or thermal conductivity was compared. Those cases had ε∞ from VASP's finite field at one k-point, so the index and κ with our DFT code's ε∞ haven't been compared with measurements.", "properties": {"density": {"bar": "met", "least_change_taken_as_resolved": "12%"}, "Young's modulus": {"bar": "missed, with an error in a change of 21% (23% among films), against a bar of 11% and 64% for predicting no change", "least_change_taken_as_resolved": "26%"}, "refractive index": {"bar": "missed, with an error in a change of 4.1% among films, against a bar of 3.5% and 19% for predicting no change", "least_change_taken_as_resolved": "7%"}, "dielectric constant κ": {"bar": "missed, with an error in a change of 37% (45% among films), against a bar of 15% and 90% for predicting no change", "least_change_taken_as_resolved": "57%"}, "mean bond length": {"bar": "missed, with an error in a change of 2.7% among films, against a bar of 2% and 22% for predicting no change", "least_change_taken_as_resolved": "4%"}, "mean coordination number": {"bar": "missed, with an error in a change of 13% (15% among films), against a bar of 10% and 69% for predicting no change", "least_change_taken_as_resolved": "17%"}}}, "atoms_in_the_cell": {"Ga": 3, "In": 33, "O": 60, "Zn": 6}, "density_g_per_cm3": 6.678, "youngs_modulus_gpa": 102.452, "mean_coordination": 5.429, "mean_bond_length_angstrom": 2.122, "formation_energy_ev_per_atom": -1.771, "static_dielectric_constant": 15.42, "refractive_index": 2.192, "bulk_modulus_gpa": 116.944, "shear_modulus_gpa": 37.834, "electronic_dielectric_constant": 4.488, "hse06_gap_between_levels_at_gamma_ev": 2.244, "failures": [], "structure_from_the_learned_potential": {"cubic_cell_side_angstrom": 11.012, "positions_angstrom": {"Ga": [[1.066, 1.014, 6.882], [3.227, 9.241, 7.453], [8.01, 2.322, 0.325]], "In": [[7.122, 9.805, 3.539], [8.093, 5.993, 1.903], [2.574, 6.087, 6.109], [6.368, 3.228, 2.782], [5.303, 5.844, 7.805], [2.617, 6.465, 9.803], [10.722, 6.206, 8.003], [0.163, 0.841, 0.778], [4.659, 4.424, 4.914], [1.863, 6.169, 2.548], [10.772, 3.908, 0.334], [5.58, 2.525, 8.442], [2.149, 3.52, 8.947], [1.246, 0.032, 3.895], [4.014, 8.75, 4.373], [4.371, 0.847, 5.289], [3.327, 0.195, 9.88], [5.169, 0.228, 1.655], [9.995, 8.755, 3.297], [10.428, 7.168, 0.069], [5.525, 8.434, 10.781], [2.17, 9.229, 1.332], [2.976, 3.156, 1.039], [8.394, 8.212, 8.339], [0.518, 9.61, 8.856], [9.587, 1.957, 3.502], [5.452, 5.02, 0.081], [8.282, 4.47, 8.742], [10.137, 3.222, 6.357], [8.731, 0.973, 8.75], [8.428, 9.719, 0.329], [9.358, 10.496, 5.895], [7.178, 6.875, 5.154]], "O": [[10.482, 1.287, 5.461], [9.999, 8.892, 10.053], [0.071, 9.697, 4.958], [7.199, 9.018, 9.804], [2.078, 8.107, 8.599], [1.545, 7.313, 0.587], [7.838, 2.782, 4.266], [2.087, 10.723, 7.841], [5.699, 3.915, 6.724], [6.242, 5.264, 3.781], [4.044, 9.677, 0.476], [9.031, 8.081, 1.545], [9.314, 5.005, 7.03], [10.045, 5.566, 1.259], [2.534, 8.229, 5.912], [4.546, 9.797, 8.783], [9.081, 6.391, 9.438], [8.714, 6.361, 3.844], [7.338, 4.162, 1.017], [5.949, 8.055, 3.9], [0.429, 7.204, 3.634], [10.358, 8.252, 7.433], [2.862, 10.024, 3.16], [4.736, 6.786, 9.727], [3.699, 1.283, 0.708], [7.049, 6.973, 7.233], [6.809, 1.572, 1.589], [4.648, 6.374, 5.838], [2.606, 4.797, 4.39], [3.631, 2.015, 8.843], [9.641, 2.397, 1.466], [0.744, 5.295, 9.6], [0.529, 6.108, 6.1], [0.885, 2.779, 7.46], [9.231, 3.176, 10.026], [3.11, 5.232, 7.927], [6.253, 4.473, 9.222], [4.623, 4.208, 1.849], [1.459, 10.518, 10.637], [5.838, 1.18, 6.789], [2.279, 1.109, 5.413], [1.428, 4.284, 1.894], [3.494, 7.367, 2.745], [6.659, 9.719, 1.441], [0.853, 1.698, 2.768], [9.263, 0.504, 10.773], [6.957, 1.632, 9.758], [8.928, 10.905, 3.576], [3.358, 4.533, 10.489], [5.351, 10.838, 3.711], [10.627, 3.789, 4.385], [8.409, 8.776, 4.941], [4.533, 9.842, 6.152], [8.387, 2.535, 7.378], [1.211, 2.505, 10.755], [10.521, 0.189, 7.813], [4.805, 2.537, 4.141], [0.274, 10.04, 2.047], [7.952, 10.28, 7.502], [6.253, 6.759, 1.042]], "Zn": [[1.404, 3.35, 3.731], [10.391, 5.688, 4.425], [5.984, 10.341, 7.554], [0.565, 8.072, 5.765], [5.218, 6.554, 2.706], [7.013, 2.553, 5.929]]}}, "structure_relaxed_by_dft": {"cubic_cell_side_angstrom": 10.998, "positions_angstrom": {"Ga": [[1.063, 1.014, 6.876], [3.229, 9.227, 7.448], [7.999, 2.316, 0.326]], "In": [[7.122, 9.787, 3.534], [8.074, 5.987, 1.908], [2.565, 6.083, 6.107], [6.348, 3.223, 2.769], [5.289, 5.838, 7.799], [2.609, 6.454, 9.802], [10.701, 6.203, 7.991], [0.164, 0.832, 0.77], [4.65, 4.421, 4.9], [1.869, 6.156, 2.552], [10.76, 3.901, 0.338], [5.564, 2.52, 8.427], [2.135, 3.517, 8.94], [1.256, 0.038, 3.889], [4.013, 8.738, 4.374], [4.369, 0.853, 5.283], [3.325, 0.199, 9.864], [5.15, 0.218, 1.67], [9.994, 8.745, 3.296], [10.416, 7.147, 0.073], [5.513, 8.433, 10.758], [2.172, 9.21, 1.334], [2.962, 3.147, 1.047], [8.374, 8.204, 8.33], [0.517, 9.599, 8.852], [9.574, 1.951, 3.496], [5.442, 5.015, 0.078], [8.264, 4.464, 8.735], [10.12, 3.229, 6.344], [8.713, 0.972, 8.737], [8.423, 9.708, 0.342], [9.357, 10.471, 5.902], [7.175, 6.864, 5.154]], "O": [[10.467, 1.283, 5.452], [9.994, 8.877, 10.051], [0.084, 9.694, 4.958], [7.198, 9.011, 9.798], [2.072, 8.092, 8.597], [1.546, 7.295, 0.593], [7.82, 2.77, 4.248], [2.089, 10.71, 7.836], [5.681, 3.912, 6.708], [6.242, 5.252, 3.777], [4.034, 9.669, 0.478], [9.018, 8.064, 1.553], [9.283, 5.013, 7.009], [10.018, 5.551, 1.267], [2.529, 8.217, 5.903], [4.551, 9.779, 8.785], [9.061, 6.384, 9.431], [8.705, 6.342, 3.848], [7.322, 4.156, 1.004], [5.949, 8.044, 3.901], [0.437, 7.2, 3.632], [10.341, 8.248, 7.419], [2.885, 10.031, 3.151], [4.724, 6.782, 9.711], [3.729, 1.303, 0.683], [7.026, 6.972, 7.231], [6.796, 1.561, 1.59], [4.639, 6.375, 5.831], [2.598, 4.799, 4.381], [3.613, 2.012, 8.808], [9.636, 2.395, 1.467], [0.73, 5.298, 9.598], [0.526, 6.081, 6.096], [0.879, 2.788, 7.445], [9.228, 3.17, 10.006], [3.097, 5.225, 7.922], [6.235, 4.466, 9.208], [4.605, 4.222, 1.852], [1.462, 10.507, 10.627], [5.83, 1.181, 6.782], [2.281, 1.114, 5.409], [1.418, 4.286, 1.878], [3.488, 7.372, 2.738], [6.646, 9.702, 1.441], [0.894, 1.698, 2.741], [9.251, 0.503, 10.758], [6.942, 1.637, 9.745], [8.928, 10.883, 3.55], [3.354, 4.518, 10.476], [5.362, 10.831, 3.723], [10.618, 3.771, 4.372], [8.412, 8.76, 4.946], [4.532, 9.832, 6.148], [8.378, 2.534, 7.368], [1.212, 2.492, 10.727], [10.506, 0.191, 7.81], [4.77, 2.535, 4.113], [0.282, 10.02, 2.049], [7.942, 10.265, 7.494], [6.244, 6.754, 1.03]], "Zn": [[1.416, 3.341, 3.727], [10.381, 5.673, 4.416], [5.98, 10.323, 7.538], [0.562, 8.055, 5.749], [5.215, 6.55, 2.7], [7.012, 2.557, 5.921]]}}, "run_times": ["r²SCAN response to a field in our DFT code, 4 runs (100 to 102 atoms): 28 to 34 s each on one H100."]}